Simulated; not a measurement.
{"material": "amorphous SiO₂/largely crystalline HfO₂ with an oxide layer of 75% Th and 25% Sr", "family": "dipole layers between amorphous silica and largely crystalline hafnia", "design": {"dopant": "Sr", "codopant": "Th", "share": 75}, "added_cations_1e14_per_cm2": {"Sr": 1.81, "Th": 5.44}, "method": "Learned potentials made this structure. NEP89 quenched the two films, and PET-MAD relaxed them, and then, with every mass set to 25 u, melted the middle of the stack at 5000 K, held it at 3200 K for 4.5 ps, cooled it to 1400 K in 9 ps and then to 100 K, and relaxed it. r²SCAN at 500 eV (PAW, Γ point, dipole correction) then relaxed it for up to 12 steps, towards 0.12 eV/Å. Atoms tagged 0 stayed where the potentials put them, and those tagged 2 moved as one body. The undoped stacks' and crystalline oxides' values were calculated beforehand in the DFT code, with the same PAW files. A threshold shift is the vacuum step of a blank, which is the same stack with a layer of HfO₂, less this stack's.", "check_against_measurements": "This method missed its check: for six elements, differences between mean shifts were 0.32 V off, where 0.25 was allowed and predicting no change gives 0.44. That supports a large change's direction, and not its size. The other quantities are unchecked. Measured with Sr alone, in other stacks: the most negative of five caps of unknown dose (Kirsch et al., Applied Physics Letters, 2008), whose shifts were 0.25 to 0.6 V in size (Sivasubramani et al., VLSI Symposium 2007). No measured shift was compared for Th.", "limits": "There is no silicon channel, gate metal or fixed charge, and the layer was put at the interface by hand. The potentials have no explicit long-range electrostatics. PET-MAD's energies favour large dipoles more than r²SCAN's do, so it probably exaggerates differences between layers. The slab's free faces can set its gap. The melt's height is fixed by an assumed volume for each oxide, which the added thickness mostly repeats.", "note": "This is one small glass. Its step scatters from glass to glass by 0.6 to 1.2 V, depending on the layer, so only the mean of many is a prediction. A state's shares are as the DFT code divides it among the atoms, and another division would give other shares.", "zero_of_the_shifts": "The blank only adds HfO₂ to HfO₂, which should shift nothing, yet its vacuum step lies 0.26 ± 0.05 V from that of the stack with no layer, for an unknown cause. So the zero of these shifts is unsure by about that much, and those from the blank were mostly more negative than the measured ones.", "threshold_shift_of_all_cells_V": {"mean": -0.555, "standard_error": 0.072, "cells": 128, "mean_from_the_stack_with_no_layer": -0.291}, "r2SCAN": {"vacuum_step_hafnia_less_silica_eV": -1.557, "slab_gap_eV": 3.59, "highest_filled_state_shares": {"O": 0.94, "Si": 0.03, "Hf": 0.01, "Th": 0.01, "Sr": 0.01}, "lowest_empty_state_shares": {"O": 0.39, "Si": 0.0, "Hf": 0.6, "Th": 0.0, "Sr": 0.0}, "threshold_shift_V": 0.206, "largest_force_left_eV_per_angstrom": 0.071, "dopants": {"Sr": {"effective_coordination_number": 5.44, "oxygen_bond_angstrom": 2.527, "share_of_its_oxygens_on_Si": 0.55, "share_of_its_oxygens_on_Hf": 0.27}, "Th": {"effective_coordination_number": 5.26, "oxygen_bond_angstrom": 2.322, "share_of_its_oxygens_on_Si": 0.41, "share_of_its_oxygens_on_Hf": 0.41}}, "Si_O_Si_bridges": 42, "oxygens_on_one_Si": 12, "O_O_bonds": 0}, "structure_from_the_learned_potentials": {"cell_angstrom": [10.5, 10.5, 29.0], "elements": "O O O O Si O O Si O Si O Si O O O O O Si Si O O Si Si Si O Si O O O Si O O O Si Si O O O Si O Si O O Si O Si O O Si O O O O O Si O O O O O O Si O Si Si O O O Si O O Si O O Hf O O O O O Hf O Hf Hf O O O Hf Hf O Hf Hf O O Hf Hf O O O O O O O O O Hf O O Hf Hf O O O O O O O Hf O O O Hf Hf Hf O Hf Hf O O O Hf O O O Hf O O O Hf O Hf O Hf O O O O O O O Th Sr Th O O O Th O O Th O O Th Th O Sr", "tags": "1110101011001110101010100111111101010000011100000000000110011100111100011122121222121121222221111111221212212122121121211121112222122112211121221111111111111111111111", "positions_angstrom": [[2.602, 5.253, 11.416], [7.991, 8.576, 9.369], [9.508, 7.04, 14.415], [5.884, 2.443, 5.378], [9.733, 1.631, 10.623], [0.564, 1.267, 5.293], [5.859, 1.691, 13.837], [8.22, 1.629, 8.178], [8.796, 6.233, 9.544], [2.978, 5.916, 10.01], [4.979, 0.571, 7.144], [3.121, 4.092, 7.561], [6.944, 5.346, 14.549], [0.209, 8.894, 9.559], [2.285, 7.562, 12.583], [8.508, 2.124, 5.139], [9.259, 0.064, 10.826], [9.2, 8.319, 5.755], [1.489, 8.25, 8.868], [8.0, 7.351, 5.149], [6.416, 3.827, 12.551], [5.835, 0.018, 8.397], [9.26, 9.064, 10.294], [1.862, 1.843, 8.655], [3.276, 1.653, 5.509], [4.217, 8.06, 8.826], [8.533, 2.169, 9.65], [3.402, 4.795, 8.968], [0.152, 5.95, 11.567], [1.561, 6.099, 12.42], [8.07, 5.68, 12.076], [1.709, 6.727, 9.394], [7.012, 6.582, 7.426], [9.167, 6.427, 11.179], [3.934, 6.487, 6.048], [2.923, 8.991, 9.142], [9.583, 1.3, 7.375], [5.411, 6.386, 5.354], [4.66, 1.943, 6.328], [0.157, 7.94, 5.106], [6.974, 6.236, 5.825], [0.247, 9.308, 15.732], [3.117, 1.666, 9.64], [5.13, 2.92, 13.029], [1.915, 0.639, 7.564], [9.534, 1.0, 5.772], [1.792, 3.168, 7.693], [2.84, 7.321, 5.189], [8.152, 7.243, 8.387], [7.395, 0.229, 7.99], [2.162, 9.77, 5.303], [4.149, 7.168, 7.49], [7.429, 4.682, 5.507], [3.195, 5.057, 6.273], [1.643, 8.293, 5.686], [5.568, 0.915, 9.724], [4.23, 7.014, 10.099], [9.048, 9.944, 5.504], [7.467, 2.858, 7.42], [9.149, 8.033, 11.546], [4.336, 2.373, 11.737], [6.72, 5.428, 12.938], [4.41, 3.12, 7.417], [1.981, 0.748, 5.918], [4.252, 1.136, 10.671], [0.614, 1.776, 9.729], [5.514, 8.977, 8.708], [9.758, 2.33, 12.055], [7.337, 3.072, 5.812], [9.196, 7.953, 7.358], [1.437, 8.235, 7.283], [0.404, 0.383, 15.327], [5.832, 0.851, 18.459], [9.238, 8.565, 18.291], [2.184, 0.45, 23.466], [0.431, 6.849, 23.89], [3.96, 3.27, 20.219], [2.187, 9.697, 21.882], [7.424, 3.344, 20.126], [5.684, 9.704, 21.878], [9.183, 0.451, 23.464], [5.684, 7.177, 22.079], [9.322, 9.869, 19.806], [5.684, 0.454, 23.462], [4.064, 10.283, 11.523], [3.887, 0.52, 20.047], [5.684, 1.927, 22.072], [7.421, 2.124, 17.785], [7.435, 8.291, 22.362], [7.434, 4.408, 23.835], [5.684, 5.703, 23.467], [0.435, 3.036, 22.364], [3.935, 4.408, 23.838], [0.378, 3.271, 20.234], [4.064, 7.188, 18.178], [0.438, 1.953, 18.4], [2.34, 0.666, 18.113], [0.601, 5.763, 19.702], [5.632, 3.414, 18.186], [7.368, 3.431, 16.163], [0.434, 4.406, 23.835], [9.184, 7.172, 22.069], [0.49, 8.53, 20.217], [7.437, 6.851, 23.889], [7.394, 8.838, 20.124], [7.435, 3.041, 22.361], [2.184, 7.169, 22.076], [10.495, 1.334, 16.602], [3.933, 8.289, 22.366], [9.127, 4.581, 19.733], [7.434, 9.658, 23.837], [0.432, 9.656, 23.832], [7.339, 0.823, 16.144], [2.184, 1.919, 22.074], [2.148, 3.226, 18.261], [3.965, 8.482, 20.162], [3.932, 6.849, 23.894], [5.77, 4.687, 19.756], [9.185, 1.922, 22.074], [7.395, 5.928, 20.068], [5.594, 8.584, 18.105], [0.324, 7.251, 18.395], [3.933, 3.04, 22.364], [3.92, 1.954, 18.505], [0.534, 0.513, 19.846], [2.228, 9.806, 19.657], [2.184, 5.7, 23.467], [5.683, 4.455, 21.88], [3.933, 1.599, 23.89], [3.935, 9.658, 23.839], [2.162, 4.477, 19.821], [7.433, 1.601, 23.887], [9.182, 9.7, 21.879], [9.016, 6.006, 18.242], [5.52, 9.821, 19.767], [9.185, 4.449, 21.878], [0.434, 1.598, 23.893], [9.293, 3.356, 18.105], [7.432, 7.341, 18.463], [3.86, 9.078, 14.707], [9.184, 5.702, 23.461], [6.436, 9.374, 14.06], [0.435, 8.286, 22.361], [2.186, 4.448, 21.883], [1.476, 5.399, 13.834], [4.214, 3.747, 14.055], [5.871, 5.98, 18.066], [5.575, 6.506, 12.639], [3.781, 6.224, 16.473], [4.37, 2.096, 16.46], [9.157, 5.388, 15.85], [1.485, 3.0, 13.397], [4.458, 8.438, 12.723], [0.587, 6.272, 16.732], [9.516, 0.457, 14.326], [1.676, 0.93, 14.565], [5.197, 0.201, 15.536], [7.717, 7.377, 16.458], [2.216, 8.196, 18.196], [5.193, 4.472, 16.038], [8.708, 0.948, 18.834], [3.759, 5.737, 19.53], [8.513, 8.83, 14.944], [8.248, 2.242, 14.114], [9.771, 3.6, 14.619], [1.852, 7.531, 15.155]]}, "structure_after_r2SCAN": {"cell_angstrom": [10.5, 10.5, 29.0], "elements": "O O O O Si O O Si O Si O Si O O O O O Si Si O O Si Si Si O Si O O O Si O O O Si Si O O O Si O Si O O Si O Si O O Si O O O O O Si O O O O O O Si O Si Si O O O Si O O Si O O Hf O O O O O Hf O Hf Hf O O O Hf Hf O Hf Hf O O Hf Hf O O O O O O O O O Hf O O Hf Hf O O O O O O O Hf O O O Hf Hf Hf O Hf Hf O O O Hf O O O Hf O O O Hf O Hf O Hf O O O O O O O Th Sr Th O O O Th O O Th O O Th Th O Sr", "tags": "1110101011001110101010100111111101010000011100000000000110011100111100011122121222121121222221111111221212212122121121211121112222122112211121221111111111111111111111", "positions_angstrom": [[2.637, 5.187, 11.386], [7.968, 8.556, 9.38], [9.533, 6.995, 14.282], [5.884, 2.443, 5.378], [9.739, 1.59, 10.588], [0.564, 1.267, 5.293], [5.879, 1.636, 13.749], [8.22, 1.629, 8.178], [8.849, 6.221, 9.484], [3.008, 5.903, 10.002], [4.979, 0.571, 7.144], [3.121, 4.092, 7.561], [7.077, 5.04, 14.351], [0.206, 8.862, 9.553], [2.356, 7.483, 12.528], [8.508, 2.124, 5.139], [9.253, 0.03, 10.811], [9.2, 8.319, 5.755], [1.498, 8.237, 8.866], [8.0, 7.351, 5.149], [6.391, 3.707, 12.292], [5.835, 0.018, 8.397], [9.259, 9.025, 10.285], [1.862, 1.843, 8.655], [3.276, 1.653, 5.509], [4.218, 8.062, 8.821], [8.527, 2.153, 9.653], [3.438, 4.793, 8.956], [0.207, 5.927, 11.485], [1.59, 6.05, 12.37], [8.15, 5.519, 11.941], [1.743, 6.716, 9.384], [7.012, 6.582, 7.426], [9.218, 6.376, 11.111], [3.934, 6.487, 6.048], [2.924, 8.989, 9.134], [9.583, 1.3, 7.375], [5.411, 6.386, 5.354], [4.66, 1.943, 6.328], [0.157, 7.94, 5.106], [6.974, 6.236, 5.825], [0.346, 9.223, 15.546], [3.12, 1.626, 9.612], [5.144, 2.841, 12.924], [1.915, 0.639, 7.564], [9.534, 1.0, 5.772], [1.792, 3.168, 7.693], [2.84, 7.321, 5.189], [8.152, 7.243, 8.387], [7.395, 0.229, 7.99], [2.162, 9.77, 5.303], [4.149, 7.168, 7.49], [7.429, 4.682, 5.507], [3.195, 5.057, 6.273], [1.643, 8.293, 5.686], [5.578, 0.912, 9.726], [4.252, 7.014, 10.096], [9.048, 9.944, 5.504], [7.467, 2.858, 7.42], [9.141, 7.972, 11.52], [4.241, 2.276, 11.723], [6.786, 5.256, 12.764], [4.41, 3.12, 7.417], [1.981, 0.748, 5.918], [4.231, 1.059, 10.639], [0.612, 1.749, 9.708], [5.512, 8.977, 8.698], [9.781, 2.299, 12.009], [7.337, 3.072, 5.812], [9.196, 7.953, 7.358], [1.437, 8.235, 7.283], [0.498, 0.284, 15.099], [5.867, 0.622, 18.232], [9.312, 8.359, 18.053], [2.249, 0.204, 23.269], [0.497, 6.603, 23.693], [4.012, 3.031, 20.039], [2.253, 9.451, 21.685], [7.491, 3.094, 19.955], [5.75, 9.458, 21.682], [9.248, 0.206, 23.267], [5.75, 6.932, 21.882], [9.382, 9.626, 19.601], [5.749, 0.208, 23.266], [4.076, 10.184, 11.445], [3.955, 0.284, 19.862], [5.749, 1.682, 21.876], [7.493, 1.909, 17.618], [7.5, 8.045, 22.165], [7.5, 4.163, 23.638], [5.749, 5.458, 23.27], [0.501, 2.791, 22.167], [4.001, 4.162, 23.642], [0.454, 3.02, 20.053], [4.126, 6.976, 18.005], [0.503, 1.739, 18.215], [2.429, 0.427, 17.917], [0.653, 5.512, 19.524], [5.715, 3.192, 18.042], [7.444, 3.223, 16.037], [0.499, 4.161, 23.638], [9.25, 6.926, 21.872], [0.542, 8.288, 20.033], [7.502, 6.605, 23.692], [7.458, 8.588, 19.921], [7.5, 2.795, 22.164], [2.249, 6.924, 21.879], [10.586, 1.202, 16.396], [3.998, 8.043, 22.169], [9.195, 4.35, 19.54], [7.5, 9.413, 23.64], [0.498, 9.41, 23.636], [7.433, 0.584, 15.982], [2.25, 1.674, 21.878], [2.205, 3.005, 18.077], [4.047, 8.248, 19.976], [3.997, 6.604, 23.697], [5.835, 4.464, 19.586], [9.251, 1.677, 21.878], [7.478, 5.678, 19.883], [5.634, 8.388, 17.896], [0.384, 7.024, 18.242], [3.999, 2.794, 22.167], [3.976, 1.741, 18.332], [0.596, 0.259, 19.622], [2.297, 9.578, 19.457], [2.249, 5.454, 23.271], [5.749, 4.21, 21.684], [3.999, 1.354, 23.693], [4.001, 9.412, 23.642], [2.224, 4.247, 19.636], [7.498, 1.355, 23.691], [9.247, 9.454, 21.682], [9.088, 5.788, 18.044], [5.584, 9.595, 19.559], [9.25, 4.204, 21.681], [0.499, 1.352, 23.696], [9.362, 3.112, 17.957], [7.497, 7.107, 18.257], [3.924, 8.942, 14.632], [9.249, 5.457, 23.265], [6.47, 9.268, 13.911], [0.5, 8.04, 22.164], [2.252, 4.203, 21.686], [1.437, 5.331, 13.769], [4.274, 3.728, 13.938], [5.92, 5.772, 17.92], [5.684, 6.386, 12.538], [3.866, 6.057, 16.297], [4.409, 1.977, 16.302], [9.287, 5.283, 15.611], [1.559, 2.948, 13.261], [4.569, 8.331, 12.621], [0.687, 6.113, 16.569], [9.593, 0.333, 14.127], [1.76, 0.839, 14.335], [5.233, 0.046, 15.425], [7.716, 7.166, 16.268], [2.279, 7.984, 18.02], [5.298, 4.288, 15.91], [8.756, 0.693, 18.644], [3.806, 5.496, 19.335], [8.572, 8.788, 14.9], [8.3, 2.136, 13.96], [9.854, 3.433, 14.522], [1.954, 7.456, 15.066]]}, "run_times": ["melt and quench of 2 cells with the learned potential PET-MAD, 64 runs (166 atoms): 2,112 to 5,669 s each on 4 vCPUs (AMD EPYC, Intel Xeon).", "r²SCAN relaxation, 128 runs (166 atoms): 172 to 1,540 s each on 16 vCPUs (AMD EPYC, Intel Xeon).", "HSE06 single point, 4 runs (166 atoms): 456 to 964 s each on 16 vCPUs (AMD EPYC, Intel Xeon)."]}